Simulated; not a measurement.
{"formula": "Rh2GeBi", "space_group": "Pmc2_1", "property": "Bader charges", "method": {"name": "r²SCAN, with Bader's analysis of the density", "program": "our DFT code", "known_error": "In our tests on over 100 crystals, our DFT code's and VASP's mean charges of an element differed by 0.01 e in the median, and by about 0.3 e at most, in perchlorates, where our DFT code's match a calculation with all the electrons."}, "notes": ["A Bader charge is not an oxidation state: in a salt it's usually smaller, and in an alloy it also counts how the atoms share the space.", "Our own script averages the atoms' charges, and gives any maximum of the density on a bond between two like atoms of a non-metal or metalloid to those atoms.", "Electrons between the atoms, as in an electride, count as an atom's unless the density has a maximum there.", "The values leave out spin–orbit coupling."], "structure": {"cell": {"a": 3.755, "b": 6.697, "c": 5.78}, "sites": [["Rh", "2a", 0, 0.0914, 0], ["Rh", "2b", 0.5, 0.4683, 0.0304], ["Ge", "2a", 0, 0.3677, 0.7442], ["Bi", "2b", 0.5, 0.1591, 0.3386]], "relaxed_in": "r²SCAN", "starting_structure": "a calculated one from the Open Quantum Materials Database"}, "values": {"mean_charges_e": {"Rh": -0.43, "Ge": 0.38, "Bi": 0.49}, "mean_basin_volumes_Å3": {"Rh": 17.9, "Ge": 15.6, "Bi": 21.2}}, "ground_state": {"method": "r²SCAN", "program": "our DFT code", "energy_above_hull_meV_per_atom": 81, "magnetic_order": "none"}, "run_times": {"this_property": ["Our DFT code, r²SCAN single point with Bader charges (8 atoms, 588 k-points): 1.8 min on 4 vCPUs (Intel Xeon)."]}}